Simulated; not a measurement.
{"formula": "Gd3YAl4O12", "space_group": "Pm", "property": "refractive index and optical absorption", "method": {"name": "r²SCAN by independent particles, moved to HSE06's gap, without excitons, local fields, phonons or spin–orbit coupling", "program": "dft", "known_error": "We have no test on magnets, and in our tests on 54 other crystals with direct gaps over 1.2 eV, it missed the refractive index measured below the gap by 3% on average."}, "notes": ["In a magnet one shift for all transitions is crude, and those within an ion's own shell, which colour many such crystals, are missing. r²SCAN misplaces the f levels of Gd, so the transitions from or to them are unreliable.", "The onsets share the error of HSE06's gap. In our tests on 19 crystals other than halides to which it gave over 6 eV, HSE06 missed the measured gap, mostly an edge of absorption, by 0.65 eV on average, and was usually too narrow.", "The remaining notes are on the crystal's structure and ground state.", "The gap in r²SCAN is typically 20 to 30% too narrow, by our tests.", "r²SCAN can choose the wrong magnetic order, or give one to a crystal that really has none."], "caution": "The crystal's structure or ground state is in some doubt; see the notes after the results.", "structure": {"cell": {"a": 5.231, "b": 7.429, "c": 5.313, "beta": 90.11}, "sites": [["Gd", "1a", 0, 0, 0], ["Gd", "1a", 0.4805, 0, 0.4984], ["Gd", "1b", 0.5, 0.5, 0.5834], ["Y", "1b", 0.9805, 0.5, 0.0882], ["Al", "2c", 0.4904, 0.251, 0.041], ["Al", "2c", 0.991, 0.2508, 0.5419], ["O", "1a", 0.5653, 0, 0.0556], ["O", "1a", 0.9153, 0, 0.558], ["O", "1b", 0.0658, 0.5, 0.5207], ["O", "1b", 0.4092, 0.5, 0.0256], ["O", "2c", 0.2039, 0.2107, 0.254], ["O", "2c", 0.2785, 0.2105, 0.7532], ["O", "2c", 0.7052, 0.2907, 0.3271], ["O", "2c", 0.7798, 0.2932, 0.8306]], "relaxed_in": "r²SCAN", "starting_structure": "a guess, made by putting other elements into another crystal's structure, and relaxing or resizing it with learned potentials"}, "values": {"refractive_index_at_long_wavelengths": 1.9, "electronic_permittivity": 3.62, "refractive_index_at_589_nm": 1.92, "refractive_index_at_589_nm_by_polarisation": {"along b": 1.91, "along c": 1.92, "along a": 1.93}, "birefringence_at_long_wavelengths": 0.023, "birefringence_at_589_nm": 0.024, "abbe_number": 67, "onset_of_direct_absorption_at_1_per_μm_eV": 6.97, "onset_above_band_gap_eV": 0.05, "onset_of_direct_absorption_at_10_per_μm_eV": 7.05, "direct_absorption_at_589_nm_per_μm": 0, "efficiency_of_an_ideal_solar_cell_0.5_μm_thick_by_direct_absorption_percent": 0.0}, "ground_state": {"method": "r²SCAN", "program": "dft", "energy_above_hull_meV_per_atom": 2, "magnetic_order": "ferrimagnetic", "kind_of_order_is_decided_in_this_method": false}, "notes_on_the_results": {"notes": ["Every transition is moved up by 1.99 eV, which makes the least direct gap 6.92 eV, as in HSE06. That is also its band gap. The calculated cell is nearly 2 copies of a smaller one, whose bands it folds together, so the least direct gap here may be an indirect gap of that smaller cell.", "The transition across r²SCAN's least direct gap, at Γ in this cell's folded zone, is weak: its Kane energy 2|p|²/m is 0.19 eV, as a mean over polarisations. Several states lie at each end, and the Kane energy is summed over those at one end. The first transition at that point whose mean Kane energy is 1 eV or more lies 1.93 eV higher.", "The polarisations' onsets lie close together: their spread, from where one reaches 1 per μm to where all do, is 0.02 eV.", "Up to 14 eV, the mean ε₂, smoothed by 0.1 eV, has peaks of 1.2 at 7.3 eV and 6.2 at 11.5 eV.", "The remaining notes are on the crystal's structure and ground state.", "The magnetic order is undecided, since the lowest states are too close to rank with confidence."]}, "run_times": {"this_property": ["HSE06 single point with band energies (20 atoms, 24 k-points, bands at 7 k-points, spin-polarised): 61 s on 16 vCPUs (Intel Xeon).", "r²SCAN single point with independent-particle optics (20 atoms, 192 k-points, 169 bands, k·p interpolation between the k-points, spin-polarised): 4.0 min on 16 vCPUs (Intel Xeon).", "r²SCAN single point with independent-particle optics (20 atoms, 192 k-points, 1 k-point for the optics, 75 empty bands, spin-polarised): 1.8 min on 16 vCPUs (Intel Xeon).", "Together these used 1.8 vCPU-hours."]}}